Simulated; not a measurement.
{"formula": "Dy3ReO7", "space_group": "C222_1", "property": "relaxed structure and formation energy", "method": {"name": "r²SCAN", "program": "our DFT code", "known_error": "On compounds of trivalent lanthanides with 4f in the core in our tests, it missed measured volumes by 1.5% and five formation enthalpies by 0.1 eV per atom on average. Its competing phases and elements may have used one too. Put on one zero, their energies agreed within 0.13 meV per atom in nine of ten, but about one magnetic run in fifty ended in another state."}, "notes": ["A learned potential took the relaxation's first steps, and DFT finished it. No distortion of lower symmetry was looked for, except any that an order of spins or orbitals brings, so the crystal may be unstable against one.", "The hull is built from a list of measured and predicted phases of these elements, in the same method. Most of those were relaxed by a learned potential and then loosely by DFT, which in a few left the potential's cell as it was.", "A label such as Dy1 counts that element's sites, in the structure's order.", "The formation energy is relative to hcp Dy (taken without spin, though weak 5d moments would lower that metal by about 20 meV per atom in r²SCAN with 4f frozen), hcp Re and O₂ molecules.", "Dy is calculated as trivalent, with its 4f electrons held in the core, so their moment and levels are left out. Its PAW file is pslibrary's, regenerated with an added f projector that was set by agreement with VASP.", "Holding 4f in the core leaves false steps in formation energy from one lanthanide to the next. In our tests against measurement, and relative to La₂O₃, the sesquioxides in plain r²SCAN are bound too weakly by 0.4 eV for each Pr, 0.25 for Nd and 0.1 for Sm, and too strongly by up to 0.1 for Tb to Er and 0.2 for Tm. Gd's and Lu's, with 4f in the valence, are 0.15 and 0.2 too weak on that scale. The steps are smaller in alloys. The energy above the hull mostly cancels these steps. A frozen 4f shell overstates the lanthanides' contraction. In our r²SCAN tests against measured cells, insulators' volumes were typically 2% too large with Pr or Nd and 1 to 2% too small with Dy to Tm, against 0.5% too large with Y, La or Lu.", "The calculation leaves out spin–orbit coupling, which is strong on Re, and can change or remove the moments, and with them the order and any gap.", "r²SCAN can choose the wrong magnetic order, or give one to a crystal that really has none."], "caution": "Some of these results are doubtful; see the notes after them.", "values": {"formation_energy_eV_per_atom": -3.244, "energy_above_hull_meV_per_atom": 25, "band_gap_eV": 0.57, "gap_is_direct": false, "least_direct_gap_eV": 0.6, "density_g_per_cm3": 9.04, "volume_Å3_per_atom": 13.12, "magnetic_order_without_4f_moments": "antiferromagnetic", "kind_of_order_is_decided_in_this_method": true, "net_moment_without_4f_moments_μB_per_formula_unit": 0.0, "dimensions_of_bonding": 3, "is_polar": false, "nearest_neighbours_Å": {"Re–O": 1.89, "Dy–O": 2.21}, "neighbours": {"Dy1": "8 O (4 at 2.31, 2 at 2.35 and 2 at 3.07 Å) [distorted DyO₈ cube]", "Dy2": "7 O at 2.21 to 2.39 Å", "Re": "6 O (2 at 1.89, 2 at 2.00 and 2 at 2.01 Å) [ReO₆ octahedron, angles 80 to 99°]", "O1 and O3": "4 Dy at 2.21 to 2.35 Å", "O2": "2 Re at 2.00 Å (135° apart) and 2 Dy at 2.39 Å", "O4": "1 Re at 1.89 Å and 3 Dy (1 at 2.28, 1 at 2.38 and 1 at 3.07 Å)", "O5": "1 Re at 2.01 Å and 3 Dy (1 at 2.28, 1 at 2.31 and 1 at 2.38 Å)"}, "shortest_distances_of_other_pairs_Å": {"Dy–Re": 3.46, "Dy–Dy": 3.47, "Re–Re": 3.69}, "lowest_mixture_of_other_formulas": [{"formula": "Dy5Re2O12", "space_group": "C2/m", "share_of_atoms": 0.576, "formation_energy_eV_per_atom": -3.215, "structure_is_from": "the Materials Project"}, {"formula": "Dy6ReO12", "space_group": "R-3", "share_of_atoms": 0.288, "formation_energy_eV_per_atom": -3.5, "structure_is_by_analogy": true}, {"formula": "Dy2ReO6", "space_group": "C2/c", "share_of_atoms": 0.136, "formation_energy_eV_per_atom": -3.01, "structure_is_by_analogy": true}], "energy_above_that_mixture_meV_per_atom": 25}, "measured": ["Measured: volume 13.35 Å³/atom (diffraction)."], "structure": {"cell": {"a": 7.481, "b": 10.454, "c": 7.38}, "sites": [["Dy", "4a", 0.0397, 0, 0], ["Dy", "8c", 0.2316, 0.2681, 0.7576], ["Re", "4a", 0.5021, 0, 0], ["O", "4b", 0, 0.1302, 0.25], ["O", "4b", 0, 0.574, 0.25], ["O", "4b", 0, 0.8635, 0.25], ["O", "8c", 0.174, 0.3703, 0.0391], ["O", "8c", 0.2034, 0.378, 0.4764]], "relaxed_in": "r²SCAN", "before_relaxation": {"source": "a calculated one from the Materials Project", "space_group": "C222_1", "cell": {"a": 7.453, "b": 10.527, "c": 7.457}, "sites": [["Dy", "4a", 0.0192, 0, 0], ["Dy", "8c", 0.2326, 0.267, 0.7503], ["Re", "4a", 0.5016, 0, 0], ["O", "4b", 0, 0.1301, 0.25], ["O", "4b", 0, 0.5708, 0.25], ["O", "4b", 0, 0.864, 0.25], ["O", "8c", 0.1907, 0.3739, 0.0303], ["O", "8c", 0.2014, 0.3779, 0.4713]]}}, "notes_on_the_results": {"notes": ["Through its 8 O, Dy1 shares edges with 10 Dy and 2 Re. Through its 7 O, Dy2 shares edges with 7 Dy and 2 Re, and corners with 1 Dy and 2 Re. Through its 6 O, Re shares edges with 6 Dy, and corners with 4 Dy and 2 Re (Re–O–Re 135°).", "Another structure of this formula, one from the Materials Project in space group Ama2, lies 5 meV per atom above the crystal, which counts as a tie, and has nearly the same volume.", "The band gap is indirect, from the zone-boundary point k = (0, 0, 0.5) to Γ. The least direct gap lies at the zone-boundary point k = (0, 0, 0.5). Here k is in the reciprocal axes of the conventional cell.", "A further run with spin–orbit coupling gave no result, since in it the electrons did not reach self-consistency.", "Without a U, the gap in r²SCAN of a compound with moments on an open d shell can be several times too narrow."]}, "run_times": {"relaxation_and_ground_state": ["The learned potential PET-OMat, first guess at the structure, which DFT may not use (22 atoms): 10 s on 4 vCPUs (Intel Xeon).", "Our DFT code, r²SCAN single point, 2 runs (22 atoms): 25 s (5×5×5 k-mesh, light settings) and 35 s (36 k-points, spin-polarised) on 4 vCPUs (AMD EPYC).", "Our DFT code, r²SCAN single point, 16 runs (spin-polarised): from 15 s (22 atoms, 5×5×5 k-mesh, light settings) to 1.7 min (88 atoms, 32 k-points, light settings) on 16 vCPUs (AMD EPYC), summing to 13 min.", "Our DFT code, r²SCAN relaxation, 2 runs (22 atoms, spin-polarised): 32 s (60 k-points, 7 steps) and 54 s (128 k-points, 8 steps) on 16 vCPUs (AMD EPYC).", "Our DFT code, r²SCAN single point with band energies, 2 runs (22 atoms, 128 k-points, spin-polarised): 31 s (bands at 10 k-points) and 64 s (bands at 144 k-points) on 16 vCPUs (AMD EPYC)."]}}